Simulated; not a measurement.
{"property": "formation energy and charge levels of a defect in a 2D semiconductor or insulator", "host": "monolayer ZrNCl (β)", "formula": "ZrNCl", "defect": "an adatom of Al", "symbol": "Al_ad", "series": ["Adatoms on monolayer ZrNCl, with what is put in changing", "Monolayers with Al as an adatom, with the host changing"], "method": "Plane-wave PAW DFT in our DFT code, on a free-standing monolayer that repeats only in its plane, with no symmetry and no vibrations. r²SCAN+rVV10 made 87 rough relaxations in a cell of 72 sites at one k-point, from different sites, remade bonds, random moves and net spins, and from the lowest neutral shapes among 120 relaxations in a learned potential. The search had no starts from the learned potential PET-MAD. In 3,051 other cases its starts gave a neutral form over 0.1 eV (4% of a typical gap) below the other first starts' in 1.0%, and such a form of another defect in 2.4%. That test covered only neutral states. r²SCAN+rVV10 relaxed the lowest few at each charge in the main cell of 162 sites at Γ, and HSE06, which has no dispersion here, relaxed the lowest few of those, and each charge's shape at the next. r²SCAN+rVV10 also tried HSE06's lowest. rev-vdW-DF2 relaxed only r²SCAN+rVV10's lowest, or failing that HSE06's. Each of these three functionals has its own lattice, which is held. Forces were brought under 0.025 eV/Å. The charges from −2 to +2 were tried. The screened hybrid is a single point on HSE06's structure. It is r²SCAN with a share of exact exchange that follows the sheet's calculated screening, from 16% at short range to 100% at long range. Spin–orbit coupling is only in the values that name it, which are single points with any moment along the normal. Each listed charge's lowest state in the main cell was tested by our DFT code's search for lower electronic states. A charged cell is corrected to a lone defect by our own form of the dielectric-slab correction (after Komsa and others, Phys. Rev. X 4, 031044), with r²SCAN+rVV10's static polarisabilities and the far atoms' potentials.", "lab_check_and_known_error": "This kind missed its lab check for levels, sites and ionisation energies, and passed it for the type of doping. The levels were measured by tunnelling in Mo and W dichalcogenides on substrates, while these sheets are free, and are themselves uncertain by 0.1 to 0.35 eV. With spin–orbit shifts added, HSE06's one-electron levels missed 21 measured depths by 0.30 eV on average (14% of the gap, against a mark of 10%), mostly by being shallower, and ordered 87% of clearly different pairs rightly. Its charge transition levels missed 12 by 0.29 eV (15%), the screened hybrid's by 0.27 (14%), and both ordered only 55% rightly. HSE06 had the measured type of doping in 24 of 26 cases, and the site, shape or spin in 10 of 14, some of them measured on thicker crystals, and two hosts' ionisation energies missed by 3% on average. Before doubtful measurements were set aside those were 25 of 29, 10 of 15 and, for three hosts, 6%. No formation energy was checked against a measurement. In r²SCAN+rVV10, and mostly in Mo and W dichalcogenides, a cell about twice as large moved formation energies and levels by 0.02 eV on average (under 1% of the mean energy or gap), though a shallow carrier's can move by 0.2. In that functional VASP repeated 49 formation energies to 0.02 eV on average (0.7% of their mean size), and 99 levels to under 0.01 eV (0.3% of the gap). In 59 cases from across this kind, a search with three times the starts found an HSE06 state that was over 0.1 eV lower (4% of a typical gap) at 10 of 195 charges, by up to 0.85 eV, though at none in a Mo or W dichalcogenide.", "definitions": "A defect counts as named while its guests stay near their sites and no other atom leaves its own by most of a bond. Other defects of the same atoms, such as swaps, weren't searched in full. Charge transition levels are thermodynamic, between the lowest shapes and spins found at each charge, and include the weakly screened energy of charging a sheet in vacuum. Of the band gaps, only the screened hybrid's and G₀W₀'s have that energy too, so a level just beyond another method's edge (a negative depth) can be inside a free sheet's gap. The screened hybrid's depths can be a few tenths of an eV too large, as its gap is mostly wider than G₀W₀'s and lacks spin–orbit coupling. A substrate or a dielectric would narrow the gap, and make donors and acceptors shallower. A carrier spreads over the cell if its mean weight on the outer half of the atoms is over 60% of that on all. A charge that is only such a carrier isn't counted, and a method that doesn't hold a charge has no value for its levels. A defect that is positive at mid-gap acts as a donor, and one that is negative as an acceptor, while a neutral one may still be a deep trap. There two charges are given where a level lies within 0.1 eV, and a neutral defect's spread carrier counts as given up. The screening length is 2π times the in-plane polarisability. One-electron levels are Kohn–Sham eigenvalues above that method's valence band, aligned by the far atoms with no charge correction. They're among the ten bands on either side of the last filled one, less those that spread over the cell. Without spin or spin–orbit coupling each holds two electrons. HSE06's solid reservoirs have r²SCAN+rVV10's cells, which are scaled to its own minimum unless they hold layers, chains or molecules. In a limit that is rich in one of the host's elements, the monolayer sets the other's, and no further compound is considered. A method in which the monolayer is unstable against its elements has no such limits. Heights count from the bent sheet, and nearest atoms are in Å from the defect's middle, with z along the normal. Moments are Hirshfeld's. A small v is a vacancy.", "notes": ["At the charge -1, r²SCAN+rVV10 didn't hold a further electron at the defect.", "At the charge -2, r²SCAN+rVV10 didn't hold a further electron at the defect.", "The charge +3 wasn't tried, and may be stable too."], "host_values": {"lattice_constants_Å": {"HSE06": [3.604], "r²SCAN+rVV10": [3.604], "rev-vdW-DF2": [3.609]}, "bonds_in_HSE06_Å": {"Zr–N": [2.13, 2.15], "Zr–Cl": [2.75]}, "band_gap_eV": {"HSE06": 2.89, "screened hybrid": 3.88, "r²SCAN+rVV10": 2.19, "rev-vdW-DF2": 1.91, "r²SCAN+rVV10 with spin–orbit coupling": 2.19, "G₀W₀ from r²SCAN, on HSE06's structure": 3.54}, "valence_band_from_the_vacuum_eV": {"HSE06": -7.43, "screened hybrid": -7.97, "r²SCAN+rVV10": -6.95, "rev-vdW-DF2": -6.88, "r²SCAN+rVV10 with spin–orbit coupling": -6.95}, "static_screening_length_in_r²SCAN+rVV10_Å": 63.2, "carriers_trapped_by_the_perfect_sheet": {"about": "In the same cells and methods, the sheet with no defect was searched for a pair of holes or of electrons that traps itself, from joined atoms and broken bonds, and in HSE06 for a single carrier, from a few distortions. A positive depth means that they are lower trapped than in the band, and a negative one that the state is metastable. No barrier to trapping was calculated, and none of this was checked against a measurement.", "states": [{"carriers": "two holes", "structure_in_HSE06": "Of the host's atoms, these have drawn together: N–N from 2.69 to 1.55 Å.", "transition": "(+2/0)", "above_the_valence_band_eV": {"HSE06": -0.13, "screened hybrid": 0.3, "r²SCAN+rVV10": -0.67}}]}, "formation_energy_eV_per_formula_unit": {"HSE06": -5.98, "r²SCAN+rVV10": -6.49, "rev-vdW-DF2": -5.94}}, "formation_energy_when_neutral_eV": {"caution": "Some of these results are doubtful; see the notes after them.", "from fcc Al": {"HSE06": 2.17, "r²SCAN+rVV10": 2.22, "rev-vdW-DF2": 1.64}, "notes_on_the_results": {"caution": ["A carrier spreads over the cell, so this value depends on the cell's size. In r²SCAN+rVV10 it moves by +0.25 eV from Γ to the zone's boundary."]}}, "energy_released_as_the_free_neutral_atom_joins_the_sheet_eV": {"HSE06": 1.26, "r²SCAN+rVV10": 1.52, "rev-vdW-DF2": 1.71}, "charge_with_the_Fermi_level_at_mid_gap": {"HSE06": "+1", "screened hybrid": "+1", "r²SCAN+rVV10": "+1", "rev-vdW-DF2": "+1"}, "charges_stable_within_the_gap": {"HSE06": [2, 1, 0], "screened hybrid": [2, 1, 0]}, "charge_transition_levels": [{"transition": "(+2/+1)", "caution": "Some of these results are doubtful; see the notes after them.", "from_the_vacuum_eV": {"HSE06": -6.72, "screened hybrid": -6.82, "r²SCAN+rVV10": -6.65, "rev-vdW-DF2": -7.05, "r²SCAN+rVV10 with spin–orbit coupling": -6.65}, "above_the_valence_band_eV": {"HSE06": 0.71, "screened hybrid": 1.15, "r²SCAN+rVV10": 0.3, "rev-vdW-DF2": -0.17, "r²SCAN+rVV10 with spin–orbit coupling": 0.3}, "below_the_conduction_band_eV": {"HSE06": 2.18, "screened hybrid": 2.73, "r²SCAN+rVV10": 1.9, "rev-vdW-DF2": 2.08, "r²SCAN+rVV10 with spin–orbit coupling": 1.89}, "notes_on_the_results": {"caution": ["A carrier spreads over the cell at one of the two charges, so this value depends on the cell's size. In r²SCAN+rVV10 it moves by -0.15 eV from Γ to the zone's boundary."]}}, {"transition": "(+1/0)", "caution": "Some of these results are doubtful; see the notes after them.", "from_the_vacuum_eV": {"HSE06": -4.95, "screened hybrid": -4.93, "r²SCAN+rVV10": -5.11, "rev-vdW-DF2": -5.31, "r²SCAN+rVV10 with spin–orbit coupling": -5.11}, "above_the_valence_band_eV": {"HSE06": 2.48, "screened hybrid": 3.04, "r²SCAN+rVV10": 1.84, "rev-vdW-DF2": 1.56, "r²SCAN+rVV10 with spin–orbit coupling": 1.84}, "below_the_conduction_band_eV": {"HSE06": 0.41, "screened hybrid": 0.84, "r²SCAN+rVV10": 0.35, "rev-vdW-DF2": 0.35, "r²SCAN+rVV10 with spin–orbit coupling": 0.35}, "notes_on_the_results": {"caution": ["A carrier spreads over the cell, so this is a shallow, band-like level whose depth is mostly set by the cell's size, above all in the screened hybrid. In r²SCAN+rVV10 it moves by +0.25 eV from Γ to the zone's boundary."]}}], "agreement_of_the_methods": "HSE06, r²SCAN+rVV10 and rev-vdW-DF2 agree on the sign of the formation energy from the elements, and span 0.58 eV, or 26% of the largest. HSE06, screened hybrid, r²SCAN+rVV10 and rev-vdW-DF2 agree on its charge at mid-gap. From the vacuum, the 4 functionals' (+2/+1) levels span 0.40 eV, or 14% of HSE06's gap. From the vacuum, the 4 functionals' (+1/0) levels span 0.38 eV, or 13% of HSE06's gap.", "states": [{"charge": 2, "method": "HSE06", "net_spin_μB": 1, "structure": "One Al lies 0.40 Å beyond the sheet's outer plane of atoms, in line with a site of N along the normal, with 1 N at 1.90 Å, 3 Cl at 2.14 Å and 3 Zr at 3.16 Å. Of the host's atoms, these have drawn apart: Cl–Zr from 2.75 to 3.40 Å, Cl–Zr from 2.75 to 3.41 Å, Cl–Zr from 2.75 to 3.43 Å, Cl–Zr from 2.75 to 3.44 Å (×2) and Cl–Zr from 2.75 to 3.45 Å, among others.", "Bader_charges_e": ["Al +2.45"], "electrons_spread_over_the_cell": 1, "one_electron_levels_in_the_gap_eV": {"HSE06": [], "r²SCAN+rVV10 with spin–orbit coupling": []}, "charge_correction_eV": 3.65, "nearest_atoms": ["Al 0.00 0.00 3.60", "N 0.00 0.01 1.70", "Cl -1.81 1.04 4.00", "Cl 1.82 1.04 3.99", "Cl 0.01 -2.11 3.96", "Zr 0.00 2.14 1.29", "Zr 1.85 -1.09 1.28", "Zr -1.84 -1.09 1.28", "Cl 0.00 4.11 3.11", "Cl -3.56 -2.08 3.11", "Cl 3.57 -2.08 3.11"], "next_states_found": [{"higher_by_eV": {"HSE06": 0.18}, "net_spin_μB": 1, "structure": "One Al lies 1.48 Å beyond the sheet's outer plane of atoms, in line with a site of N along the normal, with 3 Cl at 2.26 Å. Of the host's atoms, these have drawn apart: Cl–Zr from 2.75 to 3.22 Å (×3)."}]}, {"charge": 1, "method": "HSE06", "net_spin_μB": 0, "structure": "One Al lies 1.99 Å beyond the sheet's outer plane of atoms, in line with a site of N along the normal, with 3 Cl at 2.77 Å.", "Bader_charges_e": ["Al +0.92"], "one_electron_levels_in_the_gap_eV": {"HSE06": [], "r²SCAN+rVV10 with spin–orbit coupling": []}, "charge_correction_eV": 1.04, "nearest_atoms": ["Al 0.00 0.00 5.10", "Cl -1.75 1.02 3.23", "Cl 0.00 -2.03 3.23", "Cl 1.77 1.02 3.22", "N 0.00 0.00 0.88"], "next_states_found": [{"higher_by_eV": {"HSE06": 0.02}, "net_spin_μB": 0, "structure": "One Al lies 2.01 Å beyond the sheet's outer plane of atoms, in line with a site of Zr along the normal, with 3 Cl at 2.78 Å and 1 Zr at 3.87 Å."}, {"higher_by_eV": {"HSE06": 1.13}, "net_spin_μB": 0, "structure": "One Al lies 0.41 Å beyond the sheet's outer plane of atoms, in line with a site of N along the normal, with 1 N at 1.89 Å, 3 Cl at 2.13 Å and 3 Zr at 3.15 and 3.17 (×2) Å. Of the host's atoms, these have drawn apart: Cl–Zr from 2.75 to 3.43 Å (×2), Cl–Zr from 2.75 to 3.48 Å (×2), Cl–Zr from 2.75 to 3.49 Å, Cl–Zr from 2.75 to 3.50 Å and Cl–Zr from 2.75 to 3.51 Å, among others."}]}, {"charge": 0, "method": "HSE06", "net_spin_μB": 1, "structure": "One Al lies 1.89 Å beyond the sheet's outer plane of atoms, in line with a site of N along the normal, with 3 Cl at 2.68 Å.", "Bader_charges_e": ["Al +0.92"], "electrons_spread_over_the_cell": 1, "one_electron_levels_in_the_gap_eV": {"HSE06": [], "r²SCAN+rVV10 with spin–orbit coupling": []}, "nearest_atoms": ["Al 0.00 0.00 5.00", "Cl 0.00 -2.02 3.24", "Cl 1.75 1.01 3.24", "Cl -1.76 1.02 3.24", "N 0.00 0.00 0.89"], "next_states_found": [{"higher_by_eV": {"HSE06": 0.02}, "net_spin_μB": 1, "structure": "One Al lies 1.91 Å beyond the sheet's outer plane of atoms, in line with a site of Zr along the normal, with 3 Cl at 2.69 Å and 1 Zr at 3.78 Å."}]}], "lowest_neutral_shapes_of_the_search": [{"method": "r²SCAN+rVV10, roughly, in the small cell", "above_the_lowest_eV": 0.0, "net_spin_μB": 1, "structure": "One Al lies 1.85 Å beyond the sheet's outer plane of atoms, in line with a site of N along the normal, with 3 Cl at 2.65 (×2) and 2.68 Å."}, {"method": "r²SCAN+rVV10, roughly, in the small cell", "above_the_lowest_eV": 0.03, "net_spin_μB": 1, "structure": "One Al lies 1.87 Å beyond the sheet's outer plane of atoms, in line with a site of Zr along the normal, with 3 Cl at 2.67 (×2) and 2.69 Å and 1 Zr at 3.75 Å."}], "run_times": ["r²SCAN+rVV10 single point in our DFT code (72 atoms): 18 s on 4 vCPUs (AMD EPYC).", "r²SCAN+rVV10 rough relaxations of the search, up to eight in turn, in our DFT code, 15 runs (73 atoms): 43 to 10,995 s each on 4 vCPUs (AMD EPYC 9755).", "relaxations with a learned potential, and not DFT (73 atoms): 6 s on one shared H100.", "r²SCAN+rVV10 single point in our DFT code, 5 runs (162 to 163 atoms): 46 to 342 s each on 16 vCPUs (AMD EPYC, AMD EPYC 9755, Intel Xeon 6975P-C).", "r²SCAN+rVV10 relaxation in our DFT code, 11 runs (163 atoms): 138 to 469 s each on 16 vCPUs (AMD EPYC 9755).", "HSE06 single point in our DFT code (162 atoms): 19 s on one H200.", "HSE06 relaxation in our DFT code, 8 runs (163 atoms): 15 to 91 s each on one H100.", "HSE06 search for a lower electronic state in our DFT code, 5 runs (163 atoms): 54 to 79 s each on one H100.", "r²SCAN+rVV10 search for a lower electronic state in our DFT code, 5 runs (163 atoms): 710 to 912 s each on 16 vCPUs (AMD EPYC 9755).", "screened hybrid single point in our DFT code (162 atoms): 34 s on one H200.", "screened hybrid single point with a search for a lower electronic state in our DFT code, 3 runs (163 atoms): 53 to 158 s each on one H100.", "rev-vdW-DF2 single point in our DFT code (162 atoms): 36 s on 16 vCPUs (AMD EPYC).", "rev-vdW-DF2 relaxation with a search for a lower electronic state in our DFT code, 3 runs (163 atoms): 208 to 668 s each on 16 vCPUs (AMD EPYC 9755).", "r²SCAN+rVV10 spin–orbit single point in our DFT code (162 atoms): 17 s on one H200.", "r²SCAN+rVV10 spin–orbit single point with a search for a lower electronic state in our DFT code, 3 runs (163 atoms): 25 to 65 s each on one H100."]}